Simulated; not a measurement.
{"material": "amorphous Ta₄₇W₂₀Ti₁₁Te₂₂ oxide", "family": "optical oxide films and glasses", "design": {"base": "Ta", "second": "Te", "second_percent": 22, "third": "Ti", "third_percent": 11, "fourth": "W", "fourth_percent": 20}, "nominal_atomic_percent": {"O": 70.89, "Ta": 13.68, "Te": 6.4, "Ti": 3.2, "W": 5.82}, "method": "One cell of this glass, which learned potentials quenched from the melt and DFT then relaxed. One cell's values scatter about the glass's. Springs kept the hot anions from pairing. So fast a quench leaves more disorder than a real glass has, and the composition may really crystallise or unmix. VASP then calculated the cells in r²SCAN+rVV10 at one k-point, without spin. A cell counts as relaxed if no force is over 0.15 eV/Å. A learned potential proposes how the ions follow a strain or a field, and directions in which it slides are pinned. That can leave one cell's modulus a fifth too high. The moduli are Voigt's averages, an upper bound. Neighbours are counted within 1.32 times the cation's usual distance to its three nearest anions, and their means are over the cations. The mean bond length averages each kind of bond's median. The formation energy is from the elements' crystals and molecules, whose runs had their own cutoff and k-meshes, with no correction. The electrons' responses are plain r²SCAN's. The spectrum is of independent electrons on a finer mesh, with the empty bands raised by HSE06's shift. Tauc's line is fitted where α is 30,000 to 200,000 per cm, and no gap is given where it ends well below the cells' lowest transitions. The index is at 633 nm, from ε∞ in a finite field, with that spectrum's dispersion.", "check_against_measurements": {"summary": "Against measurements on dense films and bulk glasses of oxides and oxynitrides, this method's mean error, and its root-mean-square error in a change, were: density 1% low and 5% (45 cases); Young's modulus 18% low and 21% (29 cases); index 1% high and 3% (34 cases); dielectric constant κ 3% low and 37% (76 cases); Tauc gap 13% low and 23% (31 cases, and 1 with no value). Over amorphous materials of all sorts, they were 1% high and 2% for 50 bond lengths, and 1% high and 13% for 53 coordination numbers. No formation energy or thermal conductivity was compared.", "properties": {"density": {"bar": "met", "least_change_taken_as_resolved": "12%"}, "Young's modulus": {"bar": "missed, with an error in a change of 21% (23% among films), against a bar of 11% and 64% for predicting no change", "least_change_taken_as_resolved": "26%"}, "refractive index": {"bar": "missed, with an error in a change of 4.1% among films, against a bar of 3.5% and 19% for predicting no change", "least_change_taken_as_resolved": "7%"}, "dielectric constant κ": {"bar": "missed, with an error in a change of 37% (45% among films), against a bar of 15% and 90% for predicting no change", "least_change_taken_as_resolved": "57%"}, "Tauc gap": {"bar": "missed, with an error in a change of 23%, against a bar of 9% and 39% for predicting no change", "least_change_taken_as_resolved": "26%"}, "mean bond length": {"bar": "missed, with an error in a change of 2.7% among films, against a bar of 2% and 22% for predicting no change", "least_change_taken_as_resolved": "4%"}, "mean coordination number": {"bar": "missed, with an error in a change of 13% (15% among films), against a bar of 10% and 69% for predicting no change", "least_change_taken_as_resolved": "17%"}}}, "atoms_in_the_cell": {"O": 73, "Ta": 14, "Te": 6, "Ti": 4, "W": 6}, "density_g_per_cm3": 6.249, "youngs_modulus_gpa": 75.149, "mean_coordination": 5.167, "mean_bond_length_angstrom": 1.926, "formation_energy_ev_per_atom": -2.546, "static_dielectric_constant": 18.115, "refractive_index": 2.098, "tauc_gap_ev": 4.092, "bulk_modulus_gpa": 43.466, "shear_modulus_gpa": 31.006, "electronic_dielectric_constant": 4.181, "hse06_gap_between_levels_at_gamma_ev": 3.965, "failures": [], "structure_from_the_learned_potential": {"cubic_cell_side_angstrom": 11.566, "positions_angstrom": {"O": [[9.145, 7.968, 4.229], [8.941, 1.783, 0.16], [0.201, 9.581, 2.066], [3.898, 9.865, 7.216], [2.103, 10.82, 9.119], [0.198, 5.04, 11.473], [6.399, 3.379, 2.421], [7.478, 9.512, 8.711], [7.936, 0.552, 9.374], [5.176, 7.787, 8.593], [9.319, 2.249, 7.676], [10.94, 6.759, 6.073], [5.582, 10.27, 1.73], [4.709, 7.178, 11.14], [10.593, 0.642, 9.478], [8.988, 10.638, 2.926], [3.827, 7.961, 4.567], [0.444, 8.342, 11.3], [7.06, 9.431, 3.769], [1.836, 5.807, 5.33], [8.677, 2.428, 3.478], [10.939, 9.597, 4.685], [1.174, 1.877, 1.13], [6.702, 3.058, 10.988], [2.665, 8.367, 9.072], [9.632, 9.692, 10.381], [2.599, 6.541, 1.993], [10.747, 11.232, 0.357], [6.891, 7.954, 1.451], [7.78, 6.993, 7.641], [7.792, 10.856, 0.409], [3.887, 1.414, 2.26], [2.991, 0.182, 11.533], [2.761, 10.433, 2.809], [3.068, 3.904, 0.965], [5.285, 5.698, 1.529], [10.772, 5.964, 3.384], [4.227, 4.941, 10.274], [7.509, 7.618, 10.422], [0.463, 6.286, 8.809], [1.901, 10.379, 5.545], [9.305, 8.713, 1.266], [5.337, 5.644, 6.708], [9.287, 3.984, 10.164], [9.551, 4.863, 7.792], [0.529, 4.317, 7.101], [0.513, 0.366, 3.488], [4.833, 10.322, 9.738], [11.348, 3.095, 3.233], [6.205, 11.416, 7.359], [4.815, 10.375, 4.513], [9.892, 3.905, 5.285], [6.037, 3.788, 4.793], [4.154, 2.312, 10.732], [7.322, 1.794, 5.703], [1.175, 8.054, 3.907], [0.201, 10.625, 7.48], [4.127, 3.351, 8.065], [2.306, 6.494, 10.845], [9.143, 11.435, 7.012], [2.956, 5.834, 7.824], [0.013, 1.807, 6.88], [10.044, 6.908, 10.527], [6.185, 6.914, 4.086], [1.48, 8.039, 6.904], [9.536, 3.987, 1.459], [8.022, 5.126, 3.489], [4.082, 5.304, 3.89], [6.14, 0.838, 3.424], [6.451, 5.048, 9.143], [6.218, 8.794, 6.355], [6.469, 2.521, 8.341], [7.605, 5.33, 0.325]], "Ta": [[2.081, 9.718, 7.42], [3.543, 5.674, 0.597], [9.019, 0.159, 10.776], [1.17, 10.13, 3.854], [3.04, 1.952, 0.719], [4.53, 11.196, 2.923], [9.731, 4.392, 3.302], [5.706, 9.677, 8.039], [2.725, 6.675, 3.922], [5.977, 5.209, 3.361], [7.514, 9.672, 1.844], [3.782, 6.877, 9.338], [7.475, 1.216, 7.511], [5.301, 3.407, 9.695]], "Te": [[3.128, 10.111, 10.544], [8.93, 9.815, 4.648], [8.814, 8.199, 9.186], [7.217, 5.258, 7.431], [3.811, 4.524, 6.648], [11.209, 1.529, 2.23]], "Ti": [[0.908, 6.283, 6.939], [10.933, 7.482, 4.441], [5.619, 8.601, 4.743], [6.536, 6.804, 0.123]], "W": [[0.23, 6.496, 10.574], [10.79, 9.429, 0.587], [6.94, 2.37, 3.884], [10.693, 0.469, 7.706], [8.382, 3.671, 11.552], [10.435, 3.62, 6.945]]}}, "structure_relaxed_by_dft": {"cubic_cell_side_angstrom": 11.525, "positions_angstrom": {"O": [[9.085, 7.967, 4.24], [8.857, 1.745, 0.236], [0.143, 9.528, 2.099], [3.897, 9.849, 7.191], [2.15, 10.784, 9.154], [0.226, 5.009, 11.444], [6.474, 3.388, 2.346], [7.48, 9.489, 8.669], [7.913, 0.582, 9.331], [5.148, 7.773, 8.544], [9.295, 2.251, 7.644], [10.898, 6.733, 6.042], [5.52, 10.193, 1.688], [4.684, 7.143, 11.088], [10.558, 0.692, 9.487], [8.939, 10.582, 2.861], [3.804, 7.928, 4.58], [0.461, 8.315, 11.271], [7.029, 9.383, 3.726], [1.836, 5.749, 5.309], [8.718, 2.394, 3.434], [10.862, 9.599, 4.681], [1.133, 1.839, 1.102], [6.636, 3.04, 10.956], [2.645, 8.338, 9.025], [9.605, 9.657, 10.334], [2.55, 6.539, 1.976], [10.686, 11.184, 0.376], [6.817, 7.872, 1.46], [7.741, 6.961, 7.651], [7.706, 10.775, 0.348], [3.846, 1.457, 2.31], [3.065, 0.116, 0.067], [2.729, 10.378, 2.797], [3.033, 3.884, 0.965], [5.246, 5.657, 1.505], [10.771, 5.982, 3.343], [4.168, 4.904, 10.238], [7.505, 7.632, 10.388], [0.459, 6.281, 8.769], [1.877, 10.379, 5.559], [9.229, 8.625, 1.238], [5.335, 5.596, 6.677], [9.236, 3.903, 10.144], [9.571, 4.872, 7.814], [0.581, 4.294, 7.103], [0.497, 0.393, 3.483], [4.859, 10.296, 9.72], [11.354, 3.099, 3.218], [6.182, 11.401, 7.332], [4.808, 10.369, 4.473], [9.881, 3.935, 5.276], [6.004, 3.744, 4.71], [4.082, 2.278, 10.67], [7.322, 1.778, 5.637], [1.164, 8.058, 3.93], [0.198, 10.571, 7.526], [4.094, 3.333, 8.006], [2.296, 6.498, 10.784], [9.12, 11.396, 7.001], [2.958, 5.801, 7.764], [0.038, 1.807, 6.873], [10.003, 6.872, 10.51], [6.159, 6.883, 4.075], [1.488, 8.018, 6.862], [9.525, 3.997, 1.446], [8.024, 5.107, 3.502], [4.072, 5.299, 3.864], [6.18, 0.812, 3.308], [6.383, 5.056, 9.126], [6.223, 8.779, 6.318], [6.456, 2.563, 8.278], [7.581, 5.308, 0.332]], "Ta": [[2.076, 9.693, 7.441], [3.506, 5.655, 0.595], [8.972, 0.151, 10.747], [1.152, 10.109, 3.872], [3.004, 1.936, 0.735], [4.494, 11.163, 2.873], [9.741, 4.396, 3.297], [5.693, 9.654, 8.004], [2.695, 6.654, 3.903], [5.97, 5.181, 3.324], [7.46, 9.604, 1.803], [3.763, 6.839, 9.295], [7.462, 1.237, 7.467], [5.246, 3.38, 9.66]], "Te": [[3.181, 10.045, 10.556], [8.865, 9.817, 4.61], [8.794, 8.18, 9.134], [7.186, 5.233, 7.433], [3.797, 4.495, 6.585], [11.144, 1.53, 2.233]], "Ti": [[0.91, 6.272, 6.919], [10.873, 7.484, 4.424], [5.59, 8.571, 4.714], [6.521, 6.761, 0.089]], "W": [[0.231, 6.471, 10.547], [10.727, 9.371, 0.596], [6.969, 2.34, 3.816], [10.664, 0.483, 7.712], [8.33, 3.618, 0.022], [10.433, 3.629, 6.943]]}}, "run_times": ["melt and quench on the learned potential PET-MAD-S 1.6 (with VASP's single points, to correct its pressure), 6 runs (100 to 103 atoms): 7,285 to 11,240 s each on 4 vCPUs (AMD EPYC).", "r²SCAN+rVV10 relaxation in VASP, 6 runs (100 to 103 atoms): 661 to 3,902 s each on 16 vCPUs (AMD EPYC, Intel Xeon).", "r²SCAN response to a field in VASP, 4 runs (100 to 103 atoms): 2,985 to 5,094 s each on 16 vCPUs (AMD EPYC).", "r²SCAN response to a field in VASP (again, by damped steps, as the Born charges had missed their sum rule) (100 atoms): 3,833 s on 16 vCPUs (AMD EPYC).", "r²SCAN+rVV10 force constants in VASP, 4 runs (100 to 103 atoms): 685 to 2,546 s each on 16 vCPUs (AMD EPYC).", "r²SCAN+rVV10 elastic constants in VASP, 6 runs (100 to 103 atoms): 1,175 to 1,677 s each on 16 vCPUs (AMD EPYC, Intel Xeon).", "HSE06 levels in VASP, 4 runs (100 to 103 atoms): 256 to 308 s each on 16 vCPUs (AMD EPYC, Intel Xeon).", "r²SCAN optical spectrum in VASP, 4 runs (100 to 103 atoms): 592 to 1,199 s each on 16 vCPUs (AMD EPYC, Intel Xeon)."]}